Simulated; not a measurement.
{"formula": "VFe4Pd", "space_group": "F-43m", "property": "orbital make-up of the electronic states", "method": {"name": "r²SCAN, with Löwdin's projections of the states", "program": "our DFT code", "known_error": "In our tests on 61 crystals, our DFT code and VASP agreed within 0.05 eV on a centre and 1 point on a share nine times in ten, but another choice of orbitals often changes a share by 10 to 60% of itself, and typically moves a centre by 0.1 eV, or by 0.3 for an early metal's d and 0.7 for a metal's p."}, "notes": ["Our DFT code projects the states on free atoms' orbitals, made orthogonal by Löwdin's method, and our own script averages over energy, so counts and shares are approximate.", "A shell's centre is the mean energy of the middle 80% of its filled states, over all its element's atoms, and its marks are the means around their 10% and 90% points. Its count includes its share of the bonds, so a formally empty shell has one too.", "Energies are from the Fermi level, and states are counted down to −12 eV, or −17 for V 3d. A shell may have gaps between its marks, so its centre is a mean and needn't be a level. Weight in a distant band can pull a mark far out, and the centre too.", "Densities of states are of both spins, and are converged to about 5%, except beside narrow peaks and in dips. Those at the Fermi level are averaged over about 0.1 eV, so beside a steep edge they take in its tail.", "The rest of the states lies in shells that aren't named, such as most elements' outer s, or in no orbital, as between the atoms. Most metals' empty p shells aren't projected on, so their neighbours' counts and shares take in part of that weight.", "The remaining notes are on the crystal's structure and ground state.", "r²SCAN puts the magnetic metals Cr, Fe and Co too low in energy beside many of their compounds, so one that has been made can seem unstable, most of all where that element is among its competing phases.", "r²SCAN can give a metal moments that are too large, or that the real one lacks, and can choose the wrong order."], "structure": {"cell": {"a": 6.768}, "sites": [["V", "4a", 0, 0, 0], ["Fe", "16e", 0.6258, 0.6258, 0.6258], ["Pd", "4c", 0.25, 0.25, 0.25]], "relaxed_in": "r²SCAN", "starting_structure": "a calculated one from the Alexandria database"}, "values": {"filled_shells": {"V 3d": {"electrons_per_atom": 3.8, "centre_eV": -1.75, "lower_mark_eV": -4.1, "upper_mark_eV": -0.3}, "Fe 3d": {"electrons_per_atom": 6.7, "centre_eV": -2.62, "lower_mark_eV": -4.7, "upper_mark_eV": -0.8}, "Pd 4d": {"electrons_per_atom": 9.3, "centre_eV": -3.3, "lower_mark_eV": -4.8, "upper_mark_eV": -1.4}}, "states_at_the_fermi_level_per_eV_per_atom": 0.53, "mean_states_per_eV_per_atom_in_ranges_from_the_fermi_level": {"−1.5 to 0 eV": 1.08, "−0.3 to 0 eV": 0.67, "0 to 0.3 eV": 0.56, "0 to 1.5 eV": 0.67}, "shares_at_the_fermi_level_percent": {"Fe 3d": 55, "V 3d": 22, "Pd 4d": 6, "the rest": 17}, "states_at_the_fermi_level_per_eV_per_atom_of_its_element": {"V 3d": 0.71, "Fe 3d": 0.44, "Pd 4d": 0.19}}, "ground_state": {"method": "r²SCAN", "program": "our DFT code", "energy_above_hull_meV_per_atom": 90, "magnetic_order": "ferrimagnetic"}, "notes_on_the_results": {"notes": ["Within 1.5 eV of the Fermi level the density of states, per eV and atom and averaged over about 0.1 eV, is highest (1.82) at the lower end of that range. Within 1.5 eV of the Fermi level it is lowest (0.31) at +0.65 eV."]}, "run_times": {"this_property": ["Our DFT code, r²SCAN single point with density of states (6 atoms, 9×9×9 k-mesh, 17×17×17 k-mesh for the density of states, spin-polarised): 65 s on 4 vCPUs (Intel Xeon)."]}}